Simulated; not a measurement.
{"material": "amorphous SiO₂/largely crystalline HfO₂ with an oxide layer of W", "family": "dipole layers between amorphous silica and largely crystalline hafnia", "design": {"dopant": "W", "codopant": null, "share": 50}, "added_cations_1e14_per_cm2": {"W": 7.26}, "method": "Learned potentials made this structure. NEP89 quenched the two films, and PET-MAD relaxed them, and then, with every mass set to 25 u, melted the middle of the stack at 5000 K, held it at 3200 K for 4.5 ps, cooled it to 1400 K in 9 ps and then to 100 K, and relaxed it. r²SCAN at 500 eV (PAW, Γ point, dipole correction) then relaxed it for up to 12 steps, towards 0.12 eV/Å. Atoms tagged 0 stayed where the potentials put them, and those tagged 2 moved as one body. The undoped stacks' and crystalline oxides' values were calculated beforehand in the DFT code, with the same PAW files. A threshold shift is the vacuum step of a blank, which is the same stack with a layer of HfO₂, less this stack's.", "check_against_measurements": "This method missed its check: for six elements, differences between mean shifts were 0.32 V off, where 0.25 was allowed and predicting no change gives 0.44. That supports a large change's direction, and not its size. The other quantities are unchecked. No measured shift was compared for W.", "limits": "There is no silicon channel, gate metal or fixed charge, and the layer was put at the interface by hand. The potentials have no explicit long-range electrostatics. PET-MAD's energies favour large dipoles more than r²SCAN's do, so it probably exaggerates differences between layers. The slab's free faces can set its gap. The melt's height is fixed by an assumed volume for each oxide, which the added thickness mostly repeats.", "note": "This is one small glass. Its step scatters from glass to glass by 0.6 to 1.2 V, depending on the layer, so only the mean of many is a prediction. A state's shares are as the DFT code divides it among the atoms, and another division would give other shares.", "zero_of_the_shifts": "The blank only adds HfO₂ to HfO₂, which should shift nothing, yet its vacuum step lies 0.26 ± 0.05 V from that of the stack with no layer, for an unknown cause. So the zero of these shifts is unsure by about that much, and those from the blank were mostly more negative than the measured ones. This layer's mean shift is negative from the blank and positive from the stack with no layer, so the calculation doesn't show which way it moves a threshold.", "threshold_shift_of_all_cells_V": {"mean": -0.239, "standard_error": 0.08, "cells": 127, "mean_from_the_stack_with_no_layer": 0.022}, "r2SCAN": {"vacuum_step_hafnia_less_silica_eV": -0.777, "slab_gap_eV": 2.729, "highest_filled_state_shares": {"O": 0.95, "Si": 0.0, "Hf": 0.05, "W": 0.0}, "lowest_empty_state_shares": {"O": 0.39, "Si": 0.01, "Hf": 0.02, "W": 0.58}, "threshold_shift_V": -0.863, "largest_force_left_eV_per_angstrom": 0.951, "dopants": {"W": {"effective_coordination_number": 4.32, "oxygen_bond_angstrom": 1.821, "share_of_its_oxygens_on_Si": 0.19, "share_of_its_oxygens_on_Hf": 0.38}}, "Si_O_Si_bridges": 45, "oxygens_on_one_Si": 6, "O_O_bonds": 0}, "HSE06_on_that_structure": {"vacuum_step_hafnia_less_silica_eV": -0.848, "slab_gap_eV": 3.791}, "structure_from_the_learned_potentials": {"cell_angstrom": [10.5, 10.5, 31.0], "elements": "O O Si O Si O Si O O O O Si O Si O O Si O O O O O O Si O O O O Si O O O Si Si Si O O Si O O Si O Si O O Si Si O O Si O Si Si O Si Si O O O O O O O O O O O Si O O Si Si O O Hf Hf O O O Hf Hf O O O O Hf Hf O Hf O Hf Hf O O O O O O O Hf Hf O O O O O O O O O Hf Hf O O O Hf Hf O O Hf O Hf O O O O Hf O Hf Hf O Hf Hf O O O O O Hf O Hf O O O O O W O W O O W O O O O O O O O O O O W O W W O O W W O O O O O", "tags": "00001100111011010101000000110000100001011011001110101111010001100100101011122122111212212221211121221111211112211212122221222111222112221212122111111111111111111111111111111111", "positions_angstrom": [[2.664, 7.051, 7.617], [5.564, 3.476, 8.089], [6.219, 0.589, 7.119], [2.446, 10.055, 9.029], [4.983, 4.931, 13.372], [6.615, 10.333, 10.407], [6.163, 3.412, 6.588], [1.375, 8.033, 5.584], [8.57, 9.314, 12.217], [6.74, 6.814, 10.257], [0.236, 7.993, 12.075], [8.824, 4.387, 7.406], [5.2, 6.052, 12.245], [5.209, 2.531, 11.499], [7.292, 1.156, 8.231], [0.657, 5.449, 11.178], [5.41, 6.345, 6.095], [4.115, 7.004, 9.999], [6.736, 7.254, 5.785], [0.025, 9.748, 10.218], [0.376, 8.959, 7.836], [8.032, 5.595, 8.086], [9.531, 3.603, 8.646], [0.558, 3.048, 8.668], [3.46, 4.846, 8.667], [6.916, 9.828, 6.384], [1.832, 3.719, 12.74], [6.587, 2.43, 10.631], [0.179, 8.973, 6.238], [4.008, 6.889, 5.401], [3.392, 2.081, 8.689], [5.607, 4.732, 5.771], [0.814, 3.881, 11.493], [7.649, 8.38, 6.576], [3.836, 6.4, 8.544], [9.908, 4.815, 6.266], [5.872, 1.86, 6.122], [10.113, 9.481, 11.771], [5.21, 6.528, 7.693], [1.397, 7.621, 9.83], [9.446, 1.623, 12.06], [7.77, 8.082, 8.187], [5.35, 7.144, 11.04], [9.336, 6.896, 10.025], [9.162, 8.438, 5.938], [3.307, 0.58, 8.066], [7.958, 6.826, 9.176], [0.036, 0.455, 12.4], [9.958, 3.16, 12.005], [0.934, 4.253, 6.16], [0.331, 3.321, 14.818], [4.21, 3.451, 8.952], [7.34, 1.183, 9.887], [6.392, 10.328, 13.179], [1.131, 9.115, 9.225], [5.69, 10.172, 11.745], [0.987, 2.714, 5.538], [4.3, 3.472, 10.565], [1.383, 4.032, 7.69], [1.86, 5.415, 5.527], [4.829, 0.07, 7.815], [1.198, 3.072, 10.142], [8.799, 1.289, 10.61], [2.594, 0.757, 6.611], [7.766, 3.491, 6.607], [8.544, 1.752, 13.464], [0.278, 0.039, 5.731], [2.464, 6.873, 5.997], [5.151, 8.641, 11.634], [0.528, 1.597, 7.92], [0.268, 6.961, 10.798], [1.073, 1.298, 6.39], [1.681, 4.892, 16.283], [9.898, 6.846, 21.922], [8.286, 6.528, 18.524], [2.534, 8.697, 25.179], [1.064, 8.7, 23.785], [2.521, 3.816, 18.576], [9.035, 8.708, 23.578], [2.536, 1.695, 25.178], [5.982, 8.724, 20.828], [2.438, 6.735, 21.688], [7.121, 6.765, 20.198], [1.389, 10.449, 25.599], [3.038, 1.314, 16.984], [2.535, 5.193, 25.176], [10.452, 3.447, 24.063], [2.453, 3.049, 21.232], [7.789, 5.199, 25.163], [3.833, 6.946, 25.548], [5.198, 6.948, 24.073], [2.724, 8.699, 21.656], [3.832, 10.446, 25.554], [6.242, 9.22, 18.81], [0.566, 4.84, 20.019], [8.228, 2.808, 16.344], [9.035, 1.698, 23.581], [6.624, 9.663, 15.683], [1.067, 5.196, 23.78], [5.196, 10.448, 24.075], [6.054, 5.196, 21.325], [2.442, 0.394, 21.56], [4.516, 6.073, 17.062], [10.268, 0.111, 21.965], [3.781, 8.702, 23.593], [8.432, 4.485, 14.189], [1.017, 8.76, 20.533], [5.163, 3.346, 21.994], [0.257, 1.102, 16.408], [6.311, 8.699, 23.779], [5.199, 3.447, 24.072], [2.661, 5.121, 20.594], [10.44, 3.352, 22.033], [6.313, 1.696, 23.786], [1.141, 1.154, 19.144], [10.454, 6.948, 24.061], [0.876, 1.705, 21.138], [9.086, 6.951, 25.531], [6.642, 10.446, 25.597], [7.788, 8.699, 25.164], [9.039, 5.2, 23.578], [9.423, 4.894, 21.312], [1.388, 3.448, 25.599], [9.084, 10.45, 25.541], [3.785, 1.694, 23.592], [5.261, 0.025, 21.9], [8.253, 2.702, 18.527], [10.276, 6.265, 17.833], [7.79, 1.697, 25.169], [10.45, 10.45, 24.066], [3.833, 3.443, 25.548], [0.828, 7.807, 18.763], [7.938, 1.59, 21.451], [6.313, 5.199, 23.778], [6.644, 3.451, 25.594], [1.391, 6.945, 25.594], [4.075, 8.701, 20.321], [9.083, 3.449, 25.534], [9.53, 8.779, 21.366], [3.785, 5.194, 23.592], [4.058, 1.708, 21.456], [1.067, 1.699, 23.784], [6.644, 6.95, 25.592], [7.778, 9.866, 21.201], [4.683, 0.994, 11.702], [9.404, 1.971, 20.174], [9.036, 3.02, 14.759], [5.299, 3.417, 12.867], [7.765, 9.215, 13.982], [2.143, 6.35, 18.876], [8.299, 0.586, 17.836], [1.461, 0.582, 17.494], [9.403, 8.032, 19.489], [5.881, 5.128, 14.724], [3.492, 5.127, 14.052], [4.564, 5.115, 20.118], [4.212, 1.798, 19.406], [8.206, 8.241, 17.28], [7.708, 3.842, 21.672], [5.712, 0.901, 17.258], [5.492, 7.04, 22.018], [1.445, 9.26, 17.515], [7.212, 5.627, 17.078], [7.237, 9.721, 17.375], [6.092, 3.494, 17.972], [1.046, 4.672, 18.079], [1.722, 4.686, 14.408], [10.307, 3.423, 17.876], [0.818, 6.023, 13.958], [5.627, 4.914, 16.54], [4.678, 2.188, 17.724], [8.495, 4.638, 19.351], [9.17, 9.642, 14.897], [7.469, 7.535, 14.092], [6.928, 1.934, 19.866], [4.377, 3.415, 16.297]]}, "structure_after_r2SCAN": {"cell_angstrom": [10.5, 10.5, 31.0], "elements": "O O Si O Si O Si O O O O Si O Si O O Si O O O O O O Si O O O O Si O O O Si Si Si O O Si O O Si O Si O O Si Si O O Si O Si Si O Si Si O O O O O O O O O O O Si O O Si Si O O Hf Hf O O O Hf Hf O O O O Hf Hf O Hf O Hf Hf O O O O O O O Hf Hf O O O O O O O O O Hf Hf O O O Hf Hf O O Hf O Hf O O O O Hf O Hf Hf O Hf Hf O O O O O Hf O Hf O O O O O W O W O O W O O O O O O O O O O O W O W W O O W W O O O O O", "tags": "00001100111011010101000000110000100001011011001110101111010001100100101011122122111212212221211121221111211112211212122221222111222112221212122111111111111111111111111111111111", "positions_angstrom": [[2.664, 7.051, 7.617], [5.564, 3.476, 8.089], [6.219, 0.589, 7.119], [2.446, 10.055, 9.029], [5.261, 4.976, 13.354], [6.788, 10.358, 10.491], [6.163, 3.412, 6.588], [1.375, 8.033, 5.584], [8.715, 9.547, 12.346], [6.766, 6.826, 10.22], [0.261, 8.008, 12.092], [8.824, 4.387, 7.406], [5.368, 6.125, 12.244], [5.349, 2.57, 11.471], [7.292, 1.156, 8.231], [0.651, 5.462, 11.206], [5.41, 6.345, 6.095], [4.124, 6.973, 10.01], [6.736, 7.254, 5.785], [0.026, 9.729, 10.209], [0.376, 8.959, 7.836], [8.032, 5.595, 8.086], [9.531, 3.603, 8.646], [0.558, 3.048, 8.668], [3.46, 4.846, 8.667], [6.916, 9.828, 6.384], [2.038, 3.75, 12.608], [6.691, 2.462, 10.561], [0.179, 8.973, 6.238], [4.008, 6.889, 5.401], [3.392, 2.081, 8.689], [5.607, 4.732, 5.771], [0.904, 3.904, 11.486], [7.649, 8.38, 6.576], [3.836, 6.4, 8.544], [9.908, 4.815, 6.266], [5.872, 1.86, 6.122], [10.229, 9.529, 11.796], [5.21, 6.528, 7.693], [1.408, 7.618, 9.836], [9.578, 1.614, 12.012], [7.77, 8.082, 8.187], [5.39, 7.168, 11.005], [9.354, 6.91, 10.024], [9.162, 8.438, 5.938], [3.307, 0.58, 8.066], [7.986, 6.828, 9.165], [0.243, 0.51, 12.338], [10.086, 3.168, 12.096], [0.934, 4.253, 6.16], [0.614, 3.244, 14.708], [4.21, 3.451, 8.952], [7.451, 1.201, 9.875], [6.38, 10.141, 13.256], [1.139, 9.107, 9.22], [5.775, 10.171, 11.76], [0.987, 2.714, 5.538], [4.368, 3.456, 10.559], [1.383, 4.032, 7.69], [1.86, 5.415, 5.527], [4.829, 0.07, 7.815], [1.203, 3.073, 10.133], [8.935, 1.36, 10.547], [2.594, 0.757, 6.611], [7.766, 3.491, 6.607], [8.629, 1.708, 13.372], [0.278, 0.039, 5.731], [2.464, 6.873, 5.997], [5.168, 8.689, 11.522], [0.528, 1.597, 7.92], [0.274, 6.973, 10.814], [1.073, 1.298, 6.39], [2.321, 4.502, 16.159], [10.724, 6.333, 21.641], [9.098, 6.109, 18.274], [3.446, 8.189, 24.941], [1.976, 8.192, 23.548], [3.308, 3.196, 18.239], [9.946, 8.2, 23.34], [3.448, 1.187, 24.941], [6.865, 8.236, 20.568], [3.27, 6.286, 21.591], [7.878, 6.475, 19.857], [2.3, 9.94, 25.362], [3.935, 0.797, 16.738], [3.447, 4.685, 24.939], [11.364, 2.938, 23.826], [3.324, 2.549, 21.02], [8.7, 4.69, 24.925], [4.745, 6.438, 25.311], [6.11, 6.439, 23.835], [3.611, 8.255, 21.435], [4.744, 9.938, 25.316], [7.087, 9.005, 18.602], [1.398, 4.238, 19.862], [8.749, 2.594, 16.248], [9.947, 1.189, 23.343], [6.743, 9.112, 15.713], [1.979, 4.688, 23.542], [6.108, 9.939, 23.838], [6.931, 4.698, 21.019], [3.335, -0.095, 21.306], [5.166, 5.764, 17.243], [11.184, -0.408, 21.726], [4.692, 8.193, 23.355], [8.661, 4.483, 14.25], [1.905, 8.229, 20.296], [6.044, 2.868, 21.747], [1.2, 0.625, 16.147], [7.222, 8.19, 23.542], [6.111, 2.938, 23.835], [3.47, 4.676, 20.534], [11.321, 2.828, 21.816], [7.224, 1.187, 23.549], [1.989, 0.642, 18.904], [11.365, 6.439, 23.824], [1.746, 1.202, 20.892], [9.997, 6.442, 25.293], [7.554, 9.937, 25.36], [8.699, 8.19, 24.927], [9.95, 4.691, 23.34], [10.248, 4.357, 21.136], [2.3, 2.939, 25.362], [9.995, 9.942, 25.304], [4.696, 1.186, 23.355], [6.126, -0.466, 21.675], [9.028, 2.176, 18.387], [11.074, 5.752, 17.686], [8.702, 1.188, 24.931], [11.362, 9.942, 23.828], [4.744, 2.935, 25.311], [1.678, 7.308, 18.538], [8.767, 1.105, 21.296], [7.224, 4.69, 23.541], [7.555, 2.943, 25.356], [2.302, 6.436, 25.356], [4.951, 8.16, 20.094], [9.995, 2.941, 25.296], [10.401, 8.29, 21.109], [4.696, 4.685, 23.355], [4.953, 1.228, 21.194], [1.978, 1.19, 23.546], [7.556, 6.441, 25.355], [8.651, 9.38, 21.006], [4.843, 1.035, 11.739], [10.216, 1.483, 19.994], [9.322, 2.968, 14.606], [5.565, 3.475, 12.799], [7.814, 9.142, 14.034], [2.915, 5.778, 18.792], [9.072, 0.208, 17.628], [2.361, 0.07, 17.256], [10.26, 7.628, 19.199], [6.16, 5.19, 14.678], [3.749, 5.103, 13.95], [5.329, 4.672, 19.978], [5.074, 1.316, 19.154], [8.865, 7.818, 17.053], [8.58, 3.287, 21.563], [6.651, 0.774, 16.948], [6.419, 6.501, 21.788], [2.33, 8.74, 17.277], [7.887, 5.307, 16.865], [7.972, 9.349, 17.081], [6.654, 3.282, 17.914], [1.82, 4.113, 17.977], [2.021, 4.6, 14.342], [11.034, 2.91, 17.735], [1.116, 6.006, 14.147], [6.218, 4.682, 16.488], [5.441, 1.876, 17.483], [9.184, 4.238, 19.253], [9.07, 9.762, 15.174], [7.855, 7.44, 13.805], [7.72, 1.501, 19.726], [5.116, 3.12, 16.055]]}, "run_times": ["melt and quench of 2 cells with the learned potential PET-MAD, 64 runs (176 atoms): 2,266 to 5,828 s each on 4 vCPUs (AMD EPYC, Intel Xeon).", "r²SCAN relaxation, 126 runs (176 atoms): 113 to 816 s each on 16 vCPUs (AMD EPYC, Intel Xeon).", "HSE06 single point, 4 runs (176 atoms): 574 to 992 s each on 16 vCPUs (AMD EPYC, Intel Xeon).", "r²SCAN relaxation (176 atoms): 554 s on 16 vCPUs (AMD EPYC)."]}